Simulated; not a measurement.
{"formula": "SrCa2LaCo", "space_group": "P4/mmm", "property": "Bader charges", "method": {"name": "r²SCAN, with Bader's analysis of an all-electron density by linearised augmented plane waves (LAPW), on the structure that was relaxed by PAW", "program": "The DFT code, after a first analysis in the DFT code", "known_error": "LAPW is used since a first analysis by PAW showed a very flat density between the atoms. There a small change of the density can create, remove or multiply the electrons outside the atoms, and the DFT code warns that even a small error or strain can change an atom's charge by over 1 e. We give no figure for LAPW's own error, and these values are for one functional, one volume and one k-mesh, and for its default basis. A larger basis can still change or remove a faint maximum."}, "notes": ["A Bader charge is not an oxidation state: in a salt it's usually smaller, and in an alloy it also counts how the atoms share the space.", "Our own script averages the atoms' charges, and gives any maximum of the density on a bond between two like atoms of a non-metal or metalloid to those atoms.", "Electrons between the atoms, as in an electride, count as an atom's unless the density has a maximum there.", "The remaining notes are on the crystal's structure and ground state.", "r²SCAN puts the magnetic metals Cr, Fe and Co too low in energy beside many of their compounds, so one that has been made can seem unstable, most of all where that element is among its competing phases.", "r²SCAN can give a metal moments that are too large, or that the real one lacks, and can choose the wrong order."], "caution": "The crystal's structure or ground state is in some doubt; see the notes after the results.", "structure": {"cell": {"a": 5.93, "c": 5.212}, "sites": [["Sr", "1a", 0, 0, 0], ["Ca", "2e", 0, 0.5, 0.5], ["La", "1c", 0.5, 0.5, 0], ["Co", "1d", 0.5, 0.5, 0.5]], "relaxed_in": "r²SCAN", "starting_structure": "a calculated one from the Alexandria database"}, "values": {"mean_charges_e": {"Sr": 0.73, "Ca": 1.04, "La": 0.4, "Co": -2.95}, "mean_basin_volumes_Å3": {"Sr": 35.9, "Ca": 22.4, "La": 40.9, "Co": 56.8}, "electrons_outside_the_atoms_per_formula_unit": 0.24}, "ground_state": {"method": "r²SCAN", "program": "dft", "energy_above_hull_meV_per_atom": 119, "magnetic_order": "ferromagnetic", "kind_of_order_is_decided_in_this_method": false}, "notes_on_the_results": {"notes": ["The density has maxima away from the nuclei, whose 0.24 electrons per formula unit belong to no atom.", "Those maxima are faint: on the way to a nearby nucleus the density falls by at most 0.14%. The charges of a formula unit's atoms add up to the electrons outside the atoms, and so depend on them too.", "No other run in this record confirms LAPW's figures.", "The LAPW run was spin-polarised, and its cell of 5 atoms ended with an absolute magnetisation of 2.83 μB, for the first analysis's 2.78.", "The basins leave out 3% of the cell, where the density is under 0.001 electrons per bohr³ or belongs to no atom.", "The remaining notes are on the crystal's structure and ground state.", "The magnetic order is undecided, since the lowest states are too close to rank with confidence."]}, "run_times": {"this_property": ["r²SCAN single point with Bader charges (5 atoms, 588 k-points, spin-polarised): 78 s on 4 vCPUs (AMD EPYC).", "r²SCAN all-electron LAPW single point with Bader charges (5 atoms, 588 k-points, spin-polarised): 5.5 min on 4 vCPUs (Intel Xeon).", "Together these used 27 vCPU-minutes."]}}